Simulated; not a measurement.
{"material": "Cu₃Au(111) on Al-ended V₂AlC(0001) (211 MAX structure)", "family": "metal films on conducting carbides and nitrides", "design": {"metal": "Cu3Au(111)", "substrate": "V2AlC(0001):Al"}, "interface": "Cu₃Au(111) on Al-ended V₂AlC(0001) (211 MAX structure)", "metal_structure": "L1₂", "model": "A clean film on a clean face, at 0 K. It is strained to a common cell with at least six of its atoms to a layer, and never to a smaller one or a multiple of that, even where the two lattices match, so it usually meets the face at many different sites. The work of adhesion is the work to part them, or twice the metal's surface energy if that is less. The contact angle follows from it by the Young–Dupré equation.", "method": "r²SCAN+rVV10 with PAW at 450 eV, in the DFT code. The learned potential PET-MAD searched for the face's reconstruction and the film's placing, and DFT relaxed the lowest that it found, with the ceramic's lower half held and the film's outer layers rigid. There is no dipole correction. Each material's crystal and surface energy, and an insulator's band edges, were calculated once beforehand, and aren't among this design's timed runs.", "check_against_measurements": {"summary": "The work of adhesion was compared with published wetting, mostly read at second hand (Samsonov 1980, Xiao 1996, Nicholas 1998, Frage 2002, and others). Nearly all is of liquid drops, whose works were divided by 0.78, the median ratio of the liquids' measured tensions to the calculated surface energies. Only six pairs on these crystals were scored, too few for a verdict. Changes between Ag, Cu, Co and Ni on TiN were 0.89 J/m² off, against 1.68 for predicting none. The one change of substrate was 2.7 J/m² off, against a single doubtful angle for Co on ZrN, so the least change is supported only for a change of metal. On TiN and TiC, Ag, Cu, Co and Sn came out 0.5 to 1.2 J/m² too high. Pairs that reacted in the laboratory or were disputed were left out, though some are allowed here, such as Co on TiC. The angle was not scored, and the height is unchecked. Those six are all on the rock salt structure. Two that were found later, Cu on Mo₂C and Ag on Ti₂SnC, were missed by 0.1 and 0.2 J/m². The second was calculated to wet fully, so its value is just twice silver's surface energy. The other structures are unchecked, as are films of Sb, Bi and compounds.", "properties": {"work of adhesion": {"bar": "missed, with an error in a change of 1.30 J/m² where at most 0.45 was allowed, on 4 independent changes where 8 were needed", "least_change_taken_as_resolved": "1.5 J/m²"}}}, "warnings": ["This face's ending names its highest atoms, or an ionic crystal's highest cation, which needn't make up its whole outer plane.", "The film is perfectly ordered, and none of its elements is let gather at a face. Its contact angle is only formal."], "work_of_adhesion_J_per_m2": 3.16, "work_to_part_J_per_m2": 3.16, "work_to_part_before_sides_relax_J_per_m2": 3.29, "work_to_part_by_PET_MAD_J_per_m2": 2.57, "given_back_as_sides_relax_J_per_m2": {"film": 0.1, "ceramic": 0.03}, "contact_angle_degrees": 20, "metal_surface_energy_J_per_m2": 1.63, "ceramic_surface_energy_mean_of_both_faces_J_per_m2": 2.72, "first_layer_above_highest_ceramic_atom_angstrom": 2.17, "first_layer_to_nearest_ceramic_atom": {"Au–Al": {"least_angstrom": 2.46, "mean_angstrom": 2.52, "film_atoms": 4, "film_atoms_near_the_least": 4, "near_means_within_angstrom": 0.35}, "Au–V": {"least_angstrom": 4.29, "mean_angstrom": 4.38, "film_atoms": 4, "film_atoms_near_the_least": 4, "near_means_within_angstrom": 0.35}, "Au–C": {"least_angstrom": 5.37, "mean_angstrom": 5.52, "film_atoms": 4, "film_atoms_near_the_least": 4, "near_means_within_angstrom": 0.35}, "Cu–Al": {"least_angstrom": 2.42, "mean_angstrom": 2.51, "film_atoms": 12, "film_atoms_near_the_least": 12, "near_means_within_angstrom": 0.35}, "Cu–V": {"least_angstrom": 4.22, "mean_angstrom": 4.46, "film_atoms": 12, "film_atoms_near_the_least": 9, "near_means_within_angstrom": 0.35}, "Cu–C": {"least_angstrom": 5.44, "mean_angstrom": 5.55, "film_atoms": 12, "film_atoms_near_the_least": 12, "near_means_within_angstrom": 0.35}}, "in_the_top_angstrom_of_a_cell_of_the_bare_face": "1 Al", "area_angstrom2": 93.4, "film_principal_strains": [-0.012, -0.012], "angle_as_laid_between_film_shortest_in_plane_bond_and_face_shortest_repeat_degrees": 13.9, "k_mesh": [3, 3, 1], "crystals": ["V₂AlC is indexed in P63/mmc, with a = 2.880 Å, c = 13.098 Å, as DFT relaxed it. It started from the Materials Project's entry mp-1025497, which PET-MAD relaxed first.", "Cu₃Au is indexed in Pm-3m, with a = 3.716 Å, as DFT relaxed it. It started from the Crystallography Open Database's entry 9013496, which PET-MAD relaxed first."], "structure_relaxed_by_PET_MAD": {"cell_angstrom": [[-10.08, 2.494, 0.0], [-7.2, -7.482, 0.0], [0.0, 0.0, 30.672]], "elements": ["Al", "Al", "Al", "Al", "Al", "Al", "Al", "Al", "Al", "Al", "Al", "Al", "Al", "V", "V", "V", "V", "V", "V", "V", "V", "V", "V", "V", "V", "V", "C", "C", "C", "C", "C", "C", "C", "C", "C", "C", "C", "C", "C", "V", "V", "V", "V", "V", "V", "V", "V", "V", "V", "V", "V", "V", "Al", "Al", "Al", "Al", "Al", "Al", "Al", "Al", "Al", "Al", "Al", "Al", "Al", "V", "V", "V", "V", "V", "V", "V", "V", "V", "V", "V", "V", "V", "C", "C", "C", "C", "C", "C", "C", "C", "C", "C", "C", "C", "C", "V", "V", "V", "V", "V", "V", "V", "V", "V", "V", "V", "V", "V", "Cu", "Cu", "Cu", "Cu", "Cu", "Cu", "Cu", "Cu", "Cu", "Cu", "Cu", "Cu", "Au", "Au", "Au", "Au", "Cu", "Cu", "Cu", "Cu", "Cu", "Cu", "Cu", "Cu", "Cu", "Cu", "Cu", "Cu", "Au", "Au", "Au", "Au", "Cu", "Cu", "Cu", "Cu", "Cu", "Cu", "Cu", "Cu", "Cu", "Cu", "Cu", "Cu", "Au", "Au", "Au", "Au", "Cu", "Cu", "Cu", "Cu", "Cu", "Cu", "Cu", "Cu", "Cu", "Cu", "Cu", "Cu", "Au", "Au", "Au", "Au"], "positions_angstrom": [[-7.182, 0.834, 16.443], [-12.898, -4.262, 16.456], [-11.621, -1.682, 16.463], [-4.212, 0.756, 16.388], [-9.962, -4.126, 16.466], [-8.652, -1.491, 16.394], [-8.613, -6.608, 16.429], [-7.159, -4.098, 16.447], [-5.782, -1.634, 16.422], [-15.82, -4.196, 16.438], [-4.424, -4.235, 16.39], [-2.959, -1.7, 16.438], [-10.179, 0.862, 16.445], [-12.946, -5.832, 14.285], [-11.511, -3.332, 14.321], [-10.101, -0.821, 14.298], [-10.067, -5.812, 14.288], [-8.63, -3.303, 14.299], [-7.194, -0.816, 14.275], [-7.193, -5.813, 14.293], [-5.768, -3.315, 14.276], [-4.323, -0.843, 14.272], [-14.392, -3.344, 14.292], [-12.978, -0.839, 14.29], [-1.455, -0.828, 14.293], [-8.644, 1.66, 14.295], [-14.399, -4.996, 13.164], [-12.958, -2.502, 13.171], [-11.533, 0.0, 13.164], [-11.516, -4.986, 13.166], [-10.084, -2.49, 13.175], [-8.65, 0.002, 13.161], [-8.636, -4.978, 13.167], [-7.205, -2.485, 13.15], [-5.758, 0.001, 13.143], [-5.757, -4.99, 13.162], [-4.324, -2.5, 13.145], [-2.883, 0.004, 13.156], [-0.005, 0.001, 13.169], [-7.206, 0.833, 12.026], [-12.956, -4.159, 12.035], [-11.523, -1.669, 12.037], [-4.316, 0.835, 12.025], [-10.079, -4.152, 12.037], [-8.65, -1.661, 12.032], [-8.638, -6.649, 12.032], [-7.202, -4.159, 12.029], [-5.763, -1.664, 12.018], [-15.841, -4.161, 12.034], [-4.32, -4.168, 12.029], [-2.88, -1.666, 12.025], [-10.088, 0.832, 12.034], [-12.96, -5.82, 9.853], [-11.52, -3.325, 9.853], [-10.08, -0.831, 9.853], [-10.08, -5.82, 9.853], [-8.64, -3.325, 9.853], [-7.2, -0.831, 9.853], [-7.2, -5.82, 9.853], [-5.76, -3.325, 9.853], [-4.32, -0.831, 9.853], [-14.4, -3.325, 9.853], [-12.96, -0.831, 9.853], [-1.44, -0.831, 9.853], [-8.64, 1.663, 9.853], [-7.202, 0.833, 7.694], [-12.962, -4.155, 7.694], [-11.522, -1.661, 7.694], [-4.322, 0.833, 7.694], [-10.082, -4.155, 7.694], [-8.642, -1.661, 7.694], [-8.642, -6.65, 7.694], [-7.202, -4.155, 7.694], [-5.762, -1.661, 7.694], [-15.842, -4.155, 7.694], [-4.322, -4.155, 7.694], [-2.882, -1.661, 7.694], [-10.082, 0.833, 7.694], [-14.402, -4.986, 6.545], [-12.962, -2.492, 6.545], [-11.522, 0.002, 6.545], [-11.522, -4.986, 6.545], [-10.082, -2.492, 6.545], [-8.642, 0.002, 6.545], [-8.642, -4.986, 6.545], [-7.202, -2.492, 6.545], [-5.762, 0.002, 6.545], [-5.762, -4.986, 6.545], [-4.322, -2.492, 6.545], [-2.882, 0.002, 6.545], [-7.202, -7.48, 6.545], [-12.962, -5.817, 5.5], [-11.522, -3.323, 5.5], [-10.082, -0.829, 5.5], [-10.082, -5.817, 5.5], [-8.642, -3.323, 5.5], [-7.202, -0.829, 5.5], [-7.202, -5.817, 5.5], [-5.762, -3.323, 5.5], [-4.322, -0.829, 5.5], [-14.402, -3.323, 5.5], [-12.962, -0.829, 5.5], [-1.442, -0.829, 5.5], [-8.642, 1.665, 5.5], [-15.543, -2.886, 18.567], [-19.0, -6.727, 18.631], [-20.697, -1.745, 18.793], [-24.192, -5.575, 18.546], [-14.864, -5.355, 18.605], [-18.328, -9.156, 18.842], [-19.963, -4.192, 18.601], [-23.399, -7.974, 18.553], [-13.098, -3.496, 18.774], [-16.535, -7.415, 18.62], [-18.199, -2.453, 18.591], [-21.685, -6.022, 18.506], [-17.337, -4.85, 18.563], [-20.82, -8.484, 18.605], [-22.523, -3.533, 18.574], [-25.981, -7.486, 18.657], [-18.438, -3.82, 20.815], [-22.043, -7.524, 20.794], [-13.401, -5.025, 20.85], [-16.924, -8.805, 20.889], [-17.681, -6.291, 20.825], [-14.132, -2.483, 20.85], [-22.746, -5.052, 20.781], [-19.169, -1.334, 20.876], [-15.915, -4.401, 20.812], [-19.505, -8.143, 20.882], [-21.004, -3.204, 20.854], [-24.537, -6.913, 20.82], [-20.23, -5.679, 20.802], [-16.656, -1.919, 20.801], [-15.158, -6.903, 20.814], [-11.605, -3.161, 20.925], [-16.269, -5.869, 23.027], [-19.869, -9.61, 23.027], [-21.309, -4.622, 23.027], [-24.909, -8.363, 23.027], [-16.99, -3.374, 23.027], [-20.589, -7.116, 23.027], [-22.029, -2.127, 23.027], [-25.629, -5.869, 23.027], [-18.79, -5.245, 23.027], [-22.39, -8.986, 23.027], [-23.829, -3.998, 23.027], [-27.429, -7.739, 23.027], [-14.47, -3.998, 23.027], [-18.07, -7.739, 23.027], [-19.509, -2.751, 23.027], [-23.109, -6.492, 23.027], [-15.549, -2.959, 25.172], [-19.149, -6.7, 25.172], [-20.589, -1.712, 25.172], [-24.189, -5.453, 25.172], [-14.83, -5.453, 25.172], [-18.43, -9.194, 25.172], [-19.869, -4.206, 25.172], [-23.469, -7.947, 25.172], [-13.03, -3.582, 25.172], [-16.629, -7.324, 25.172], [-18.069, -2.335, 25.172], [-21.669, -6.076, 25.172], [-17.35, -4.829, 25.172], [-20.949, -8.571, 25.172], [-22.389, -3.582, 25.172], [-25.989, -7.324, 25.172]]}, "structure_relaxed_by_DFT": {"cell_angstrom": [[-10.08, 2.494, 0.0], [-7.2, -7.482, 0.0], [0.0, 0.0, 30.672]], "elements": ["Al", "Al", "Al", "Al", "Al", "Al", "Al", "Al", "Al", "Al", "Al", "Al", "Al", "V", "V", "V", "V", "V", "V", "V", "V", "V", "V", "V", "V", "V", "C", "C", "C", "C", "C", "C", "C", "C", "C", "C", "C", "C", "C", "V", "V", "V", "V", "V", "V", "V", "V", "V", "V", "V", "V", "V", "Al", "Al", "Al", "Al", "Al", "Al", "Al", "Al", "Al", "Al", "Al", "Al", "Al", "V", "V", "V", "V", "V", "V", "V", "V", "V", "V", "V", "V", "V", "C", "C", "C", "C", "C", "C", "C", "C", "C", "C", "C", "C", "C", "V", "V", "V", "V", "V", "V", "V", "V", "V", "V", "V", "V", "V", "Cu", "Cu", "Cu", "Cu", "Cu", "Cu", "Cu", "Cu", "Cu", "Cu", "Cu", "Cu", "Au", "Au", "Au", "Au", "Cu", "Cu", "Cu", "Cu", "Cu", "Cu", "Cu", "Cu", "Cu", "Cu", "Cu", "Cu", "Au", "Au", "Au", "Au", "Cu", "Cu", "Cu", "Cu", "Cu", "Cu", "Cu", "Cu", "Cu", "Cu", "Cu", "Cu", "Au", "Au", "Au", "Au", "Cu", "Cu", "Cu", "Cu", "Cu", "Cu", "Cu", "Cu", "Cu", "Cu", "Cu", "Cu", "Au", "Au", "Au", "Au"], "positions_angstrom": [[-7.182, 0.842, 16.404], [-12.909, -4.248, 16.4], [-11.629, -1.654, 16.401], [-4.199, 0.772, 16.345], [-9.982, -4.087, 16.409], [-8.667, -1.48, 16.341], [-8.61, -6.594, 16.389], [-7.182, -4.086, 16.408], [-5.783, -1.632, 16.376], [-15.829, -4.189, 16.395], [-4.432, -4.24, 16.344], [-2.951, -1.69, 16.391], [-10.171, 0.874, 16.4], [-12.949, -5.83, 14.248], [-11.518, -3.323, 14.28], [-10.107, -0.815, 14.26], [-10.071, -5.804, 14.256], [-8.634, -3.296, 14.253], [-7.197, -0.812, 14.241], [-7.197, -5.804, 14.258], [-5.772, -3.31, 14.242], [-4.328, -0.836, 14.237], [-14.399, -3.338, 14.257], [-12.986, -0.832, 14.248], [-1.46, -0.822, 14.259], [-8.644, 1.663, 14.26], [-14.401, -4.993, 13.135], [-12.961, -2.498, 13.14], [-11.537, 0.008, 13.134], [-11.516, -4.979, 13.138], [-10.088, -2.483, 13.143], [-8.652, 0.006, 13.133], [-8.636, -4.972, 13.137], [-7.205, -2.48, 13.119], [-5.76, 0.006, 13.113], [-5.758, -4.985, 13.133], [-4.328, -2.493, 13.114], [-2.885, 0.012, 13.128], [-0.006, 0.008, 13.144], [-7.208, 0.837, 11.999], [-12.958, -4.154, 12.008], [-11.526, -1.661, 12.008], [-4.317, 0.843, 12.0], [-10.082, -4.146, 12.008], [-8.652, -1.652, 12.002], [-8.639, -6.641, 12.005], [-7.201, -4.152, 12.0], [-5.765, -1.658, 11.994], [-15.843, -4.156, 12.005], [-4.322, -4.162, 12.0], [-2.883, -1.657, 11.999], [-10.09, 0.84, 12.006], [-12.96, -5.82, 9.853], [-11.52, -3.325, 9.853], [-10.08, -0.831, 9.853], [-10.08, -5.82, 9.853], [-8.64, -3.325, 9.853], [-7.2, -0.831, 9.853], [-7.2, -5.82, 9.853], [-5.76, -3.325, 9.853], [-4.32, -0.831, 9.853], [-14.4, -3.325, 9.853], [-12.96, -0.831, 9.853], [-1.44, -0.831, 9.853], [-8.64, 1.663, 9.853], [-7.202, 0.833, 7.694], [-12.962, -4.155, 7.694], [-11.522, -1.661, 7.694], [-4.322, 0.833, 7.694], [-10.082, -4.155, 7.694], [-8.642, -1.661, 7.694], [-8.642, -6.65, 7.694], [-7.202, -4.155, 7.694], [-5.762, -1.661, 7.694], [-15.842, -4.155, 7.694], [-4.322, -4.155, 7.694], [-2.882, -1.661, 7.694], [-10.082, 0.833, 7.694], [-14.402, -4.986, 6.545], [-12.962, -2.492, 6.545], [-11.522, 0.002, 6.545], [-11.522, -4.986, 6.545], [-10.082, -2.492, 6.545], [-8.642, 0.002, 6.545], [-8.642, -4.986, 6.545], [-7.202, -2.492, 6.545], [-5.762, 0.002, 6.545], [-5.762, -4.986, 6.545], [-4.322, -2.492, 6.545], [-2.882, 0.002, 6.545], [-7.202, -7.48, 6.545], [-12.962, -5.817, 5.5], [-11.522, -3.323, 5.5], [-10.082, -0.829, 5.5], [-10.082, -5.817, 5.5], [-8.642, -3.323, 5.5], [-7.202, -0.829, 5.5], [-7.202, -5.817, 5.5], [-5.762, -3.323, 5.5], [-4.322, -0.829, 5.5], [-14.402, -3.323, 5.5], [-12.962, -0.829, 5.5], [-1.442, -0.829, 5.5], [-8.642, 1.665, 5.5], [-15.521, -2.896, 18.549], [-19.0, -6.72, 18.595], [-20.686, -1.777, 18.743], [-24.194, -5.593, 18.49], [-14.869, -5.368, 18.582], [-18.307, -9.191, 18.771], [-19.965, -4.209, 18.558], [-23.362, -7.984, 18.498], [-13.073, -3.503, 18.721], [-16.527, -7.442, 18.572], [-18.17, -2.485, 18.59], [-21.681, -6.029, 18.456], [-17.329, -4.865, 18.516], [-20.787, -8.49, 18.524], [-22.538, -3.54, 18.501], [-25.96, -7.535, 18.561], [-18.43, -3.838, 20.776], [-22.033, -7.538, 20.735], [-13.392, -5.032, 20.794], [-16.918, -8.814, 20.813], [-17.672, -6.3, 20.775], [-14.13, -2.492, 20.786], [-22.742, -5.057, 20.726], [-19.168, -1.335, 20.813], [-15.918, -4.406, 20.77], [-19.495, -8.157, 20.814], [-20.996, -3.215, 20.792], [-24.54, -6.921, 20.75], [-20.227, -5.691, 20.748], [-16.656, -1.922, 20.746], [-15.154, -6.909, 20.753], [-11.6, -3.168, 20.857], [-16.27, -5.872, 22.942], [-19.87, -9.613, 22.942], [-21.31, -4.625, 22.942], [-24.91, -8.366, 22.942], [-16.99, -3.378, 22.942], [-20.59, -7.119, 22.942], [-22.03, -2.131, 22.942], [-25.63, -5.872, 22.942], [-18.79, -5.249, 22.942], [-22.39, -8.99, 22.942], [-23.83, -4.002, 22.942], [-27.43, -7.743, 22.942], [-14.47, -4.002, 22.943], [-18.07, -7.743, 22.943], [-19.51, -2.754, 22.943], [-23.11, -6.496, 22.943], [-15.55, -2.962, 25.088], [-19.15, -6.704, 25.088], [-20.59, -1.715, 25.088], [-24.19, -5.456, 25.088], [-14.83, -5.456, 25.088], [-18.43, -9.198, 25.088], [-19.87, -4.209, 25.088], [-23.47, -7.951, 25.088], [-13.03, -3.586, 25.088], [-16.63, -7.327, 25.088], [-18.07, -2.339, 25.088], [-21.67, -6.08, 25.088], [-17.35, -4.833, 25.088], [-20.95, -8.574, 25.088], [-22.39, -3.586, 25.088], [-25.99, -7.327, 25.088]]}, "run_times": ["search of a film's placings with PET-MAD (168 atoms): 98 s on 16 vCPUs (AMD EPYC).", "r²SCAN+rVV10 relaxation of a slab, 5 runs (64 to 168 atoms): 39 to 621 s each on 16 vCPUs (AMD EPYC)."]}